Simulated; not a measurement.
{"formula": "HgAlSeBr", "space_group": "P3m1", "property": "orbital make-up of the electronic states", "method": {"name": "r²SCAN+rVV10, with Löwdin's projections of the states", "program": "our DFT code", "known_error": "In our tests on 61 crystals, our DFT code and VASP agreed within 0.05 eV on a centre and 1 point on a share nine times in ten, but another choice of orbitals often changes a share by 10 to 60% of itself, and typically moves a centre by 0.1 eV, or by 0.3 for an early metal's d and 0.7 for a metal's p."}, "notes": ["Our DFT code projects the states on free atoms' orbitals, made orthogonal by Löwdin's method, and our own script averages over energy, so counts and shares are approximate.", "A shell's centre is the mean energy of the middle 80% of its filled states, over all its element's atoms, and its marks are the means around their 10% and 90% points. Its count includes its share of the bonds, so a formally empty shell has one too.", "Energies are from the valence-band top, and states are counted down to −17 eV. A shell may have gaps between its marks, so its centre is a mean and needn't be a level. Weight in a distant band can pull a mark far out, and the centre too.", "The shares of the highest filled and the lowest empty state are means over any states that are degenerate with them. Those within 0.3 eV can differ, since a flatter band nearby can outweigh that state.", "These states are calculated without spin–orbit coupling, which would split Br 4p, Hg 5d and Se 4p.", "The remaining notes are on the crystal's structure and ground state.", "The gap in r²SCAN+rVV10 is typically 20 to 30% too narrow, by our tests."], "caution": "Some of these results are doubtful; see the notes after them.", "values": {"filled_shells": {"Hg 5d": {"electrons_per_atom": 10.0, "centre_eV": -4.75, "lower_mark_eV": -5.0, "upper_mark_eV": -4.5}, "Al 3p": {"electrons_per_atom": 1.6, "centre_eV": null, "lower_mark_eV": null, "upper_mark_eV": -2.7}, "Se 4p": {"electrons_per_atom": 4.6, "centre_eV": -3.6, "lower_mark_eV": -6.2, "upper_mark_eV": -2.0}, "Br 4p": {"electrons_per_atom": 5.4, "centre_eV": -2.68, "lower_mark_eV": -4.8, "upper_mark_eV": -1.3}}, "shares_within_0.3_eV_of_the_valence_band_top_percent": {"Br 4p": 3, "Se 4p": 1, "Al 3p": 1, "Hg 5d": 1, "the rest": 94}, "shares_within_0.3_eV_of_the_conduction_band_bottom_percent": {"Al 3p": 39, "Se 4p": 6, "Br 4p": 4, "the rest": 51}, "shares_of_the_highest_filled_state_percent": {"Br 4p": 4, "the rest": 95}, "shares_of_the_lowest_empty_state_percent": {"Al 3p": 43, "Br 4p": 4, "Se 4p": 3, "the rest": 50}}, "structure": {"cell": {"a": 3.77, "c": 9.434}, "sites": [["Hg", "1a", 0, 0, 0], ["Al", "1b", "1/3", "2/3", 0.4476], ["Se", "1c", "2/3", "1/3", 0.3322], ["Br", "1b", "1/3", "2/3", 0.6849]], "relaxed_in": "r²SCAN+rVV10", "starting_structure": "a calculated one from the Alexandria database"}, "ground_state": {"method": "r²SCAN+rVV10", "program": "our DFT code", "energy_above_hull_meV_per_atom": 73, "magnetic_order": "none"}, "notes_on_the_results": {"notes": ["Part of Al 3p lies far down, among the s bands, which pull its lower mark down to −14.6 eV, and can pull its centre too, which comes out at −6.82 eV, so neither is given as a value.", "The rest of the states lies in shells that aren't named, such as most elements' outer s, or in no orbital, as between the atoms. At the valence-band top and conduction-band bottom it is so large that the named shells are a poor description. Most metals' empty p shells aren't projected on, so their neighbours' counts and shares take in part of that weight.", "The remaining notes are on the crystal's structure and ground state.", "The crystal's relaxation moved far from the starting structure.", "The crystal's relaxation began in space group Cm with 4 atoms in the primitive cell, and ended within 0.03 Å of the higher symmetry of space group P3m1."]}, "run_times": {"this_property": ["Our DFT code, r²SCAN+rVV10 single point with density of states (4 atoms, 192 k-points, 1,734-point k-mesh for the density of states): 22 s on 16 vCPUs (Intel Xeon)."]}}